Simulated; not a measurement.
{"formula": "La2Rh3ZnGa4", "space_group": "P-4m2", "property": "electric field gradients and quadrupole couplings", "method": {"name": "r²SCAN", "program": "dft", "known_error": "In our tests on 74 crystals, 83 quadrupole couplings of various elements lay typically 10% from the measured ones, and within 25% four times in five, though small ones can be far off."}, "notes": ["The gradients are for atoms at rest. Vzz is the tensor's principal value of largest size. A coupling is the size of eQVzz/h, for the isotope's tabulated quadrupole moment Q (Stone, IAEA, INDC(NDS)-0833, 2021). A site's number counts its element's sites in the structure's order."], "caution": "Some of these results are doubtful; see the notes after them.", "values": {"sites": {"La": {"Vzz_1e21_V_per_m2": 5.0, "asymmetry": 0.41, "isotope": "139La", "quadrupole_coupling_size_MHz": 24.9, "highest_NQR_line_MHz": 5.24}, "Rh1": {"Vzz_1e21_V_per_m2": 1.67, "asymmetry": 0.0}, "Rh2": {"Vzz_1e21_V_per_m2": -4.79, "asymmetry": 0.06}, "Zn": {"Vzz_1e21_V_per_m2": 0.85, "asymmetry": 0.0, "isotope": "67Zn", "quadrupole_coupling_size_MHz": 2.5, "highest_NQR_line_MHz": 0.749}, "Ga1": {"Vzz_1e21_V_per_m2": -1.76, "asymmetry": 0.0, "Vzz_axis": "along c", "isotope": "69Ga", "quadrupole_coupling_size_MHz": 7.28, "highest_NQR_line_MHz": 3.64}, "Ga2": {"Vzz_1e21_V_per_m2": -1.85, "asymmetry": 0.0, "Vzz_axis": "along c", "isotope": "69Ga", "quadrupole_coupling_size_MHz": 7.64, "highest_NQR_line_MHz": 3.82}, "Ga3": {"Vzz_1e21_V_per_m2": 2.59, "asymmetry": 0.39, "Vzz_axis": "at right angles to c", "isotope": "69Ga", "quadrupole_coupling_size_MHz": 10.7, "highest_NQR_line_MHz": 5.49}}}, "structure": {"cell": {"a": 4.287, "c": 10.361}, "sites": [["La", "2g", 0, 0.5, 0.2496], ["Rh", "1a", 0, 0, 0], ["Rh", "2g", 0, 0.5, 0.6271], ["Zn", "1b", 0.5, 0.5, 0], ["Ga", "1c", 0.5, 0.5, 0.5], ["Ga", "1d", 0, 0, 0.5], ["Ga", "2g", 0, 0.5, 0.8705]], "relaxed_in": "r²SCAN", "starting_structure": "a calculated one from the Alexandria database"}, "ground_state": {"method": "r²SCAN", "program": "dft", "energy_above_hull_meV_per_atom": 67, "magnetic_order": "none"}, "notes_on_the_results": {"notes": ["By Löwdin's projections, Ga1's p orbital along the axis of Vzz holds 0.74 electrons, and the two across it 0.67 each on average; Ga2's p orbital along the axis of Vzz holds 0.74 electrons, and the two across it 0.67 each on average; Ga3's p orbital along the axis of Vzz holds 0.91 electrons, and the two across it 0.81 each on average. These counts move charge from anions to cations, so they compare only between sites with like neighbours, and to about 0.03 electron. In our tests an imbalance of under 0.2 electron followed the gradient poorly.", "At La, Rh1, Rh2 and Zn, a coarser mesh of k-points may change the gradient by up to a quarter, or by 0.04 × 10²¹ V/m² where it is small."]}, "run_times": {"this_property": ["r²SCAN single point with electric field gradients (10 atoms, 2,048 k-points): 41 s on 16 vCPUs (AMD EPYC).", "r²SCAN single point with electric field gradients (10 atoms, 968 k-points): 59 s on 4 vCPUs (AMD EPYC).", "r²SCAN single point (10 atoms, 486 k-points): 50 s on 4 vCPUs (AMD EPYC).", "Together these used 18 vCPU-minutes."]}}